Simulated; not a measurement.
{"formula": "SrCa2Se3", "space_group": "P-3m1", "property": "point defect", "of": {"defect": "Ca on Sr's site"}, "method": {"name": "HSE06 supercell at one k-point, with the atoms held where r²SCAN+rVV10 left them after a search in PBEsol, and corrected for its size", "program": "VASP 6.6.1, with our DFT code for the band gap and the permittivities, and pydefect 0.10.1 for the correction"}, "notes": ["Charges from +2 to −2 were calculated, in a supercell of 54 atoms whose images lie 12.8 Å apart. There, at one mean-value k-point, away from Γ, VASP relaxed 16 defect structures with PBEsol, and then, with r²SCAN+rVV10, the best at each charge that the defect held. A relaxation stops, often at its first step in the second functional, once it is predicted to gain under 4 meV more in the first or 8 meV in the second, and that gain is counted. One that runs out of steps may have up to 50 meV left. The size correction (after Kumagai and Oba) uses a static permittivity of 10.6 to 10.7 by axis.", "VASP then ran HSE06 on one of the defect's structures and on the perfect cell, with the atoms held. Those are the states that were stable in r²SCAN or might become so, and the hybrid hasn't tested any other charge. The valence-band top is the perfect cell's highest level, moved by r²SCAN's step from its k-point to the true top, and the gap of 3.0 eV is HSE06's by our DFT code.", "An electron that might trap itself beside it wasn't sought. Only the nearest neighbours are listed, so longer bonds may be left out.", "The remaining notes are on the crystal's structure and ground state.", "The gap in r²SCAN+rVV10 is typically 20 to 30% too narrow, by our tests."], "caution": "Some of these results are doubtful; see the notes after them.", "structure": {"cell": {"a": 4.255, "c": 10.437}, "sites": [["Sr", "1a", 0, 0, 0], ["Ca", "2d", "1/3", "2/3", 0.3388], ["Se", "1b", 0, 0, 0.5], ["Se", "2d", "1/3", "2/3", 0.8217]], "relaxed_in": "r²SCAN+rVV10", "starting_structure": "a calculated one from the Open Quantum Materials Database"}, "values": {"host_band_gap_eV": 2.97, "stable_charges": [0], "transition_levels": []}, "ground_state": {"method": "r²SCAN+rVV10", "program": "our DFT code", "energy_above_hull_meV_per_atom": 9, "magnetic_order": "none"}, "notes_on_the_results": {"notes": ["The defect is neutral at every Fermi level, with no level found in the gap. No positive state was found to be stable in the gap. No negative state was found to be stable in the gap.", "Counting from the valence-band top, the study from r²SCAN+rVV10's energies, in the same gap, has no level in the gap.", "At a charge of 0, it has 6 Se at 3.01 Å, where Sr had 6 Se at 3.08 Å.", "HSE06 often makes so wide a gap too narrow, by a few tenths of an eV or, in the widest, by over 2 eV, so levels may lie further from one edge or both than is given, and one just inside the true gap may be missed."], "on_the_method": {"known_error": "This sort of defect wasn't checked systematically, but donors' levels deeper than 0.1 eV were 0.3 eV from measured ones on average, and anion vacancies' 0.5 eV."}}, "run_times": {"this_property": ["Our DFT code, r²SCAN single point, 2 runs (6 atoms): 6 s (81 k-points) and 8 s (243 k-points) on 4 vCPUs (AMD EPYC).", "Our DFT code, r²SCAN single point with band energies, 2 runs (6 atoms, 81 k-points): 7 s (bands at 11 k-points) and 13 s (bands at 58 k-points) on 4 vCPUs (AMD EPYC).", "Our DFT code, HSE06 single point with band energies (6 atoms, 81 k-points, bands at 1 k-point): 24 s on 16 vCPUs (AMD EPYC).", "Our DFT code, r²SCAN single point with band energies (6 atoms, 144 k-points, bands at 4 k-points): 8 s on 4 vCPUs (Intel Xeon).", "Our DFT code, r²SCAN DFPT Γ-point phonons, permittivity and Born charges with their ground state (6 atoms, 81 k-points, further k-points of its own for the field's response): 14 s on 16 vCPUs (AMD EPYC).", "pydefect, finite-size charge corrections, 16 runs: 1 to 3 s each on 4 vCPUs (AMD EPYC), summing to 33 s.", "Its runs, timed or not, include those on the perfect crystal, and the semilocal search for the defect's structures."]}}